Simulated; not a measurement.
{"formula": "Nb6MnIn", "space_group": "Pm-3", "property": "Bader charges", "method": {"name": "r²SCAN, with Bader's analysis of the density", "program": "our DFT code", "known_error": "In our tests on over 100 crystals, our DFT code's and VASP's mean charges of an element differed by 0.01 e in the median, and by about 0.3 e at most, in perchlorates, where our DFT code's match a calculation with all the electrons."}, "notes": ["A Bader charge is not an oxidation state: in a salt it's usually smaller, and in an alloy it also counts how the atoms share the space.", "Our own script averages the atoms' charges, and gives any maximum of the density on a bond between two like atoms of a non-metal or metalloid to those atoms.", "Electrons between the atoms, as in an electride, count as an atom's unless the density has a maximum there.", "The remaining notes are on the crystal's structure and ground state.", "r²SCAN can give a metal moments that are too large, or that the real one lacks, and can choose the wrong order."], "values": {"mean_charges_e": {"Nb": 0.23, "Mn": -0.5, "In": -0.9}, "mean_basin_volumes_Å3": {"Nb": 17.8, "Mn": 16.4, "In": 20.8}}, "structure": {"cell": {"a": 5.238}, "sites": [["Nb", "6f", 0.2419, 0, 0.5], ["Mn", "1a", 0, 0, 0], ["In", "1b", 0.5, 0.5, 0.5]], "relaxed_in": "r²SCAN", "starting_structure": "a calculated one from the Alexandria database"}, "ground_state": {"method": "r²SCAN", "program": "our DFT code", "energy_above_hull_meV_per_atom": 9, "magnetic_order": "ferrimagnetic"}, "run_times": {"this_property": ["Our DFT code, r²SCAN single point with Bader charges (8 atoms, 686 k-points, spin-polarised): 64 s on 4 vCPUs (Intel Xeon)."]}}